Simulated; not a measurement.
{"formula": "Ge3N4", "space_group": "Fd-3m", "property": "point defect", "of": {"defect": "Ge on N's site"}, "method": {"name": "r²SCAN supercell at one k-point, searched from several starting structures in PBEsol, relaxed in VASP, given its energies by single points in our DFT code, corrected for its size, and set against HSE06's band edges", "program": "VASP 6.6.1 for the supercells' structures, with our DFT code for their energies, our DFT code for the band edges and the permittivity, our DFT code for the search for higher spins, and pydefect 0.10.1 for the correction", "known_error": "This sort of defect wasn't checked systematically, but donors' levels deeper than 0.1 eV were 0.4 eV from measured ones on average, and anion vacancies' 0.6 eV; formation energies were 0.5 eV off for Schottky and Frenkel pairs, nearly all in halides, and a like calculation of neutral oxygen vacancies was 0.8 eV off. All those tests but the oxygen vacancies' had VASP's energies for the supercells, and not our DFT code's. For those energies the cells weren't relaxed again in our DFT code, which would usually change the energies only slightly. A capture's relaxation and emission peak are more sensitive to that."}, "notes": ["The remaining notes are on the crystal's structure and ground state.", "The gap in r²SCAN is typically 20 to 30% too narrow, by our tests."], "caution": "Some of these results are doubtful; see the notes after them.", "structure": {"origin_choice": 2, "cell": {"a": 8.215}, "sites": [["Ge", "8a", 0.125, 0.125, 0.125], ["Ge", "16d", 0.5, 0.5, 0.5], ["N", "32e", 0.2581, 0.2581, 0.2581]], "relaxed_in": "r²SCAN", "starting_structure": "a calculated one from the Materials Project"}, "values": {"host_band_gap_eV": 3.44, "stable_charges": null, "transition_levels": [{"charges": "+3/+1", "above_valence_band_eV": 1.91, "below_conduction_band_eV": 1.53}, {"charges": "+1/0", "above_valence_band_eV": 2.13, "below_conduction_band_eV": 1.31}, {"charges": "0/-1", "above_valence_band_eV": 2.48, "below_conduction_band_eV": 0.96}], "formation_energy_with_fermi_level_at_valence_band_top_eV": {"+3": 0.96, "+2": 3.07, "+1": 4.77, "0": 6.91, "-1": 9.39}, "formation_energy_with_fermi_level_in_mid_gap_eV": null, "growth_for_these_energies": {"chemical_potentials_from_elements_at_0_K_eV": {"Ge": 0.0, "N": -0.1}, "in_equilibrium_with": ["elemental Ge"]}, "unpaired_electrons": {"+3": 0, "+1": null, "0": 1, "-1": 0}, "capture_of_a_carrier": {"charge_before": -1, "captures": "hole", "zero_phonon_line_eV": 2.48, "relaxation_energy_eV": null, "mean_phonon_energy_meV": null, "huang_rhys_factor": null, "classical_barrier_to_nonradiative_capture_eV": null, "emission_peak_if_radiative_eV": null, "emission_width_at_300_K_eV": null}}, "ground_state": {"method": "r²SCAN", "program": "our DFT code", "energy_above_hull_meV_per_atom": 108, "magnetic_order": "none"}, "notes_on_the_results": {"notes": ["Charges from +3 to −1 were calculated, in a supercell of 84 atoms whose images lie 10.1 Å apart. There, at one mean-value k-point, away from Γ, VASP relaxed 14 defect structures with PBEsol, and then, with r²SCAN, the best at each charge that the defect held. A relaxation stops, often at its first step in the second functional, once it is predicted to gain under 4 meV more in the first or 8 meV in the second, and that gain is counted. One that runs out of steps may have up to 50 meV left. The size correction (after Kumagai and Oba) uses a static permittivity of 14.8.", "Aligned by the mean electrostatic potential, HSE06's valence-band top lies 0.55 eV below r²SCAN's, and its conduction-band bottom 0.21 eV above r²SCAN's, whose gap is 2.68 eV with the supercell's settings. Unless it is said below, a deep level stays put while those edges move, so its depth changes by that edge's shift.", "The formation energies and levels are from single points in our DFT code with r²SCAN, at the same k-point, on the structures that VASP relaxed: the perfect cell's and the defect's at charges of +3, +2, +1, 0 and −1. The elements' energies are our DFT code's too, as the chemical potentials are. The structures, the spins, the orbitals that decide which states count and the relaxation that follows a capture are VASP's. So are r²SCAN's own gap and band edges above.", "The level (+3/+1) takes more than one electron at once (negative U), and there the charge +2 lies 0.20 eV higher.", "At a charge of −1, it has 4 Ge at 2.14 to 2.20 Å, where N had 4 Ge at 1.89 to 1.99 Å. At a charge of 0, with one unpaired electron and 30% of the atoms' spin on one Ge, it has 4 Ge at 2.15 to 2.28 Å, where N had 4 Ge at 1.89 to 1.99 Å. At a charge of +1, with two unpaired electrons and 33% of the atoms' spin on one Ge, it has 4 Ge at 2.19 to 2.33 Å, where N had 4 Ge at 1.89 to 1.99 Å. At a charge of +3, it has 2 N at 2.06 Å and 3 Ge at 2.21 to 2.36 Å, where N had 4 Ge at 1.89 to 1.99 Å (of which 1 Ge is now 3.01 Å away), and lies 0.9 Å off the site.", "By these energies the crystal can't form from N₂ at 1000 K and 1 bar (−1.03 eV for N), so the growth that needs the least of that gas is taken, whether or not it is the best.", "Where a closed shell's last filled and first empty orbitals lay close in energy and were at least partly localised, our DFT code relaxed it in r²SCAN both without spin and as a triplet. For the charge of +1, where they lay 0.69 eV apart, the triplet was then relaxed in VASP too, and there it lies 0.06 eV lower than the closed shell, and so takes its place. So the spin at +1 is unsure in r²SCAN. No state with opposed spins and no net moment was sought.", "At a charge of −1 the defect can capture a hole from the valence-band top, which frees 2.48 eV. The energy that the atoms then give to phonons is too sensitive to the small forces that were left on the initial structure, so it isn't given, and nor is what follows from it. Any error in HSE06's gap passes into these energies.", "A separate search, for the crystal's doping limits, found this defect lower, with a formation energy at the valence-band top of −0.37 eV at a charge of +5 and 0.55 eV at +4 (for a charged state, that is VASP's energy plus the two codes' difference in this study). So which charges are stable isn't settled, nor is any level or energy that this undercuts.", "These numbers aren't settled, and are only for information. The charges that came out stable are +3, +1, 0 and −1. In mid-gap the formation energy came out at 6.12 eV.", "No charge more positive than +3 was calculated, though it may reach one, so a level may be missing, and the formation energy too high. Each charge's spin was chosen in PBEsol, unless a triplet was run as above, and at a k-point that splits degenerate levels, so a higher one may be the true one. Only the nearest neighbours are listed, so longer bonds may be left out. HSE06 often makes so wide a gap too narrow, by a few tenths of an eV or, in the widest, by over 2 eV, so levels may lie further from one edge or both than is given, and one just inside the true gap may be missed. The edges' error also passes into the formation energies of charged states, and of those with a shallow or localised carrier.", "The remaining notes are on the crystal's structure and ground state.", "The crystal lies 108 meV per atom above another structure of this formula, one from the Materials Project in space group P31c."]}, "run_times": {"this_property": ["Our DFT code, r²SCAN single point, 7 runs: from 5 s (14 atoms, 4×4×4 k-mesh) to 68 s (84 atoms, 1 k-point, spin-polarised, charged cell) on 4 vCPUs, summing to 3.8 min.", "Our DFT code, HSE06 single point with band energies (14 atoms, 4×4×4 k-mesh, bands at 1 k-point): 16 s on 16 vCPUs (AMD EPYC).", "Our DFT code, r²SCAN single point with band energies (14 atoms, 5×5×5 k-mesh, bands at 4 k-points): 6 s on 4 vCPUs (AMD EPYC).", "Our DFT code, r²SCAN DFPT Γ-point phonons, permittivity and Born charges with their ground state (14 atoms, 5×5×5 k-mesh, further k-points of its own for the field's response): 42 s on 4 vCPUs (AMD EPYC 9R45).", "pydefect, finite-size charge corrections, 18 runs: 2 to 5 s each on 4 vCPUs, summing to 43 s.", "Our DFT code, r²SCAN relaxation of a supercell's atoms, to compare its spins, 2 runs (84 atoms, 1 k-point): 67 s (3 steps) and 3.6 min (spin-polarised, 5 steps) on 4 vCPUs (Intel Xeon).", "Its runs, timed or not, include those on the perfect crystal, and any on an element, but not those behind its hull of competing phases."]}}